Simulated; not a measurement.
{"formula": "La2MnTiS6", "space_group": "P2_1/c", "property": "electronic permittivity and Born charges", "method": {"name": "HSE06 perturbation theory, with the ions held, on the structure from r²SCAN, in its magnetic order and averaged over that order's domains", "program": "dft", "known_error": "In our tests of HSE06 on 15 magnetic insulators, beside four in which it gave no value or didn't finish, the electronic permittivity was typically 6% from the measured one, and no crystal's mean error was much over 10%, except in two compounds of Eu, whose values were 20 and 51% too high."}, "notes": ["The indices and the reflectance, at normal incidence, hold well below the gap and above the vibrations, and the polarisability is by Clausius and Mossotti's relation. A single permittivity is a mean over directions, and the single index and the reflectance follow from the mean electronic permittivity. The principal indices are listed lowest first, and the birefringence is their spread.", "Tensors have x along a and y in the plane of a and b, and a Born tensor is that of the atom at its site's listed position, with a row for each direction of the field. An element's sites are numbered in the structure's order.", "The structure's stability wasn't tested in HSE06.", "The remaining notes are on the crystal's structure and ground state.", "r²SCAN can choose the wrong magnetic order, or give one to a crystal that really has none."], "caution": "Some of these results are doubtful; see the notes after them.", "structure": {"cell": {"a": 6.456, "b": 7.115, "c": 11.352, "beta": 124.31}, "sites": [["La", "4e", 0.2149, 0.0964, 0.7488], ["Mn", "2a", 0, 0, 0], ["Ti", "2d", 0.5, 0, 0.5], ["S", "4e", 0.1386, 0.1827, 0.4495], ["S", "4e", 0.2716, 0.6971, 0.448], ["S", "4e", 0.3586, 0.0215, 0.2532]], "relaxed_in": "r²SCAN", "starting_structure": "a calculated one from the Alexandria database"}, "values": {"electronic_permittivity": 8.46, "refractive_index": 2.91, "principal_refractive_indices": [2.84, 2.936, 2.948], "birefringence": 0.107, "reflectance_below_the_gap": 0.238, "electronic_polarisability_Å3_per_formula_unit": 36.7, "electronic_permittivity_tensor": [[8.12, 0, 0.16], [0, 8.69, 0], [0.16, 0, 8.57]], "born_charges_e": [{"site": "La", "mean": 4.22, "tensor": [[4.24, 0.27, 0.28], [0.21, 4.33, 0.27], [-0.03, 0.58, 4.09]]}, {"site": "Mn", "mean": 3.05, "tensor": [[2.79, 0.33, -0.35], [-0.37, 3.27, 0.04], [0.42, 0.06, 3.09]]}, {"site": "Ti", "mean": 6.27, "tensor": [[5.84, 0.63, 0.34], [0.13, 6.55, -0.19], [-0.1, 0.12, 6.42]]}, {"site": "S1", "mean": -2.89, "tensor": [[-3.27, 0.64, -0.05], [0.71, -3.0, 0.18], [-0.15, 0.09, -2.4]]}, {"site": "S2", "mean": -3.03, "tensor": [[-2.63, -0.88, -0.6], [-0.8, -4.03, -0.54], [-0.51, -0.42, -2.43]]}, {"site": "S3", "mean": -2.96, "tensor": [[-2.65, 0.35, 0.38], [0.56, -2.22, 0.21], [0.53, 0.26, -4.02]]}]}, "ground_state": {"method": "r²SCAN", "program": "dft", "energy_above_hull_meV_per_atom": 0, "magnetic_order": "antiferromagnetic"}, "notes_on_the_results": {"notes": ["Where the gap without exact exchange is narrow or closed, as it is here, HSE06's electronic permittivity can be far off.", "The remaining notes are on the crystal's structure and ground state.", "Without a U, the gap in r²SCAN of a compound with moments on an open d shell can be several times too narrow."]}, "run_times": {"this_property": ["HSE06 single point (40 atoms, 12 k-points, spin-polarised): 3.5 min on 16 vCPUs (Intel Xeon).", "HSE06 DFPT permittivity and Born charges with their ground state (40 atoms, 12 k-points, further k-points of its own for the field's response, spin-polarised): 86 min on 32 vCPUs (Intel Xeon).", "Together these used 47 vCPU-hours."]}}